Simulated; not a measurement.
{"formula": "RbK2Tl3Cl6", "space_group": "C2/m", "property": "band gap under pressure", "method": {"name": "r²SCAN+rVV10, from cells of slightly less and more volume with the shape and atoms relaxed, at 0 K", "program": "dft", "known_error": "In our tests of r²SCAN on nine mostly stiff crystals without moments, the gap's dE/d ln V was on average 1.0 eV from the measured one and its dE/dP 7 meV per GPa, though a soft crystal's error per GPa can be many times that."}, "notes": ["The slopes leave out spin–orbit coupling, which can change them.", "The remaining notes are on the crystal's structure and ground state.", "Without spin–orbit coupling, the gap in r²SCAN+rVV10 of a halide of Tl or Pb is typically about 10% too narrow.", "With spin–orbit coupling a gap in r²SCAN+rVV10 is usually too narrow, so it needn't be nearer the real one than the gap without."], "caution": "Some of these results are doubtful; see the notes after them.", "values": {"gap_slope_with_pressure_meV_per_GPa": -33.0, "gap_slope_with_log_volume_eV": 0.73, "least_direct_gap_slope_with_log_volume_eV": 0.73, "hydrostatic_bulk_modulus_GPa": 22.1}, "structure": {"cell": {"a": 19.613, "b": 4.476, "c": 9.025, "beta": 103.61}, "sites": [["Rb", "2a", 0, 0, 0], ["K", "4i", 0.3318, 0, 0.6632], ["Tl", "2c", 0, 0, 0.5], ["Tl", "4i", 0.3342, 0, 0.1681], ["Cl", "4i", 0.1692, 0, 0.58], ["Cl", "4i", 0.1704, 0, 0.0946], ["Cl", "4i", 0.4945, 0, 0.7443]], "relaxed_in": "r²SCAN+rVV10", "starting_structure": "a calculated one from the Alexandria database"}, "ground_state": {"method": "r²SCAN+rVV10", "program": "dft", "energy_above_hull_meV_per_atom": 23, "band_gap_eV": 3.98, "band_gap_with_spin_orbit_eV": 3.79, "magnetic_order": "none"}, "notes_on_the_results": {"notes": ["With 2% less and more volume (steps of 0.02 in ln V), and the shape and atoms relaxed, the pressure changes by +0.46 and −0.42 GPa, which is a bulk modulus of 22.1 GPa. Each 1% of volume changes a by 0.32%, b by 0.37% and c by 0.30%, and the angles too.", "The r²SCAN+rVV10 gap changes by −16 meV when squeezed and by +13 meV when stretched, so dE/d ln V is 0.73 eV and dE/dP is −33.0 meV per GPa.", "The gap stays direct, so the least direct gap has nearly the same slope.", "A slope of under 1 eV in the volume is within the method's error, so even its sign is unsure."]}, "run_times": {"this_property": ["r²SCAN+rVV10 relaxation in a fixed cell, 7 runs (12 atoms, 108 k-points): from 5 s (1 step) to 28 s (3 steps) on 16 vCPUs, summing to 1.9 min.", "r²SCAN+rVV10 single point with band energies, 3 runs (12 atoms, 24 k-points, bands at 33 k-points): 7 to 8 s each on 16 vCPUs (Intel Xeon), summing to 23 s.", "Together these used 36 vCPU-minutes."]}}